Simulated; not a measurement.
{"material": "Ag(111) on SiC(11−20) (4H structure)", "family": "metal films on covalent crystals", "design": {"metal": "Ag(111)", "substrate": "4H-SiC(11-20)"}, "interface": "Ag(111) on SiC(11−20) (4H structure)", "metal_structure": "fcc", "model": "A clean film on a clean face, at 0 K. It is strained to a common cell with at least six of its atoms to a layer, and never to a smaller one or a multiple of that, even where the two lattices match, so it usually meets the face at many different sites. The work of adhesion is the work to part them, or twice the metal's surface energy if that is less. The contact angle follows from it by the Young–Dupré equation.", "method": "r²SCAN+rVV10 with PAW at 450 eV, in the DFT code. The learned potential PET-MAD searched for the face's reconstruction and the film's placing, and DFT relaxed the lowest that it found, with the ceramic's lower half held and the film's outer layers rigid. There is no dipole correction. Each material's crystal and surface energy, and an insulator's band edges, were calculated once beforehand, and aren't among this design's timed runs.", "check_against_measurements": {"summary": "This method failed its check. The work of adhesion was compared with published wetting, mostly read at second hand. Nearly all is of liquid drops, whose works were divided by 0.78, the median ratio of the liquids' measured tensions to the calculated surface energies. On 27 pairs, changes were 0.65 J/m² off, where 0.45 was allowed and predicting none gives 0.61, and the values were 0.7 J/m² too high on average, perhaps because the measured faces were oxidised. Changes of metal on one crystal were 0.44 off, against 0.70, and changes of crystal 0.92, against 0.36. The angle was not scored, and the height and the barrier are unchecked. Only six of the listed crystals were compared, and no film of Sb, Bi or a compound.", "properties": {}}, "known_limit": "The work to part is the strained film's, while the metal's surface energy is the unstrained one. The contact angle, the cap on the work of adhesion and any interface energy therefore mix the two, and may be biased where the strain changes the film's area by over 5%, as it does in this cell. The size of that bias wasn't calculated.", "work_of_adhesion_J_per_m2": 1.79, "work_to_part_J_per_m2": 1.79, "work_to_part_before_sides_relax_J_per_m2": 2.19, "work_to_part_by_PET_MAD_J_per_m2": 1.41, "given_back_as_sides_relax_J_per_m2": {"film": 0.09, "ceramic": 0.31}, "contact_angle_degrees": 64, "metal_surface_energy_J_per_m2": 1.24, "ceramic_surface_energy_mean_of_both_faces_J_per_m2": 3.26, "first_layer_above_highest_ceramic_atom_angstrom": 2.1, "first_layer_to_nearest_ceramic_atom": {"Ag–Si": {"least_angstrom": 2.44, "mean_angstrom": 2.68, "film_atoms": 14, "film_atoms_near_the_least": 10, "near_means_within_angstrom": 0.35}, "Ag–C": {"least_angstrom": 2.24, "mean_angstrom": 2.63, "film_atoms": 14, "film_atoms_near_the_least": 8, "near_means_within_angstrom": 0.35}}, "in_the_top_angstrom_of_a_cell_of_the_bare_face": "4 C and 4 Si", "area_angstrom2": 107.2, "film_principal_strains": [0.067, -0.0019], "angle_as_laid_between_film_shortest_in_plane_bond_and_face_shortest_repeat_degrees": 28.4, "k_mesh": [5, 2, 1], "electron_barrier_with_HSE06_edges_eV": 1.63, "ceramic_HSE06_gap_on_its_mesh_eV": 3.14, "barrier_range_over_the_middle_atoms_eV": 0.19, "barrier_definition": "The bulk's HSE06 conduction edge, lined up on the electrostatic potential at the slab's middle atoms, less the slab's r²SCAN+rVV10 Fermi level. The range is the span of those atoms' line-ups. That span is between single sites of a thin, relaxed slab, and isn't the mean's error. In 173 test designs the innermost atoms alone moved the mean by at most about 0.25 eV.", "bulk_HSE06_and_r2SCAN_edges_seconds_on_16_CPUs": 20, "crystals": ["SiC is indexed in P63mc, with a = 3.075 Å, c = 10.067 Å, as DFT relaxed it. It started from the Materials Project's entry mp-11714, which PET-MAD relaxed first."], "structure_relaxed_by_PET_MAD": {"cell_angstrom": [[5.326, 0.0, 0.0], [0.0, 20.133, 0.0], [0.0, 0.0, 27.862]], "elements": ["Si", "Si", "Si", "Si", "Si", "Si", "Si", "Si", "C", "C", "C", "C", "C", "C", "C", "C", "Si", "Si", "Si", "Si", "Si", "Si", "Si", "Si", "C", "C", "C", "C", "C", "C", "C", "C", "Si", "Si", "Si", "Si", "Si", "Si", "Si", "Si", "C", "C", "C", "C", "C", "C", "C", "C", "Si", "Si", "Si", "Si", "Si", "Si", "C", "C", "C", "C", "C", "C", "Si", "Si", "C", "C", "Si", "Si", "Si", "Si", "Si", "Si", "Si", "Si", "C", "C", "C", "C", "C", "C", "C", "C", "Si", "Si", "Si", "Si", "C", "C", "C", "C", "Si", "Si", "Si", "Si", "C", "C", "C", "C", "Ag", "Ag", "Ag", "Ag", "Ag", "Ag", "Ag", "Ag", "Ag", "Ag", "Ag", "Ag", "Ag", "Ag", "Ag", "Ag", "Ag", "Ag", "Ag", "Ag", "Ag", "Ag", "Ag", "Ag", "Ag", "Ag", "Ag", "Ag", "Ag", "Ag", "Ag", "Ag", "Ag", "Ag", "Ag", "Ag", "Ag", "Ag", "Ag", "Ag", "Ag", "Ag", "Ag", "Ag", "Ag", "Ag", "Ag", "Ag", "Ag", "Ag", "Ag", "Ag", "Ag", "Ag", "Ag", "Ag"], "positions_angstrom": [[2.496, 9.962, 5.727], [2.496, 20.029, 5.727], [2.832, 4.929, 5.728], [2.832, 14.996, 5.728], [4.251, 7.463, 5.771], [4.251, 17.53, 5.771], [1.077, 2.43, 5.772], [1.077, 12.497, 5.772], [2.67, 8.221, 5.5], [2.67, 18.287, 5.5], [2.658, 3.188, 5.5], [2.658, 13.254, 5.5], [4.407, 5.729, 5.589], [4.407, 15.796, 5.589], [0.92, 0.696, 5.589], [0.92, 10.763, 5.589], [5.321, 10.085, 7.027], [5.321, 0.018, 7.027], [0.006, 5.052, 7.027], [0.006, 15.118, 7.027], [1.783, 7.565, 6.996], [1.783, 17.632, 6.996], [3.544, 2.532, 6.996], [3.544, 12.598, 6.996], [0.022, 8.208, 7.049], [0.022, 18.274, 7.049], [5.305, 3.175, 7.049], [5.305, 13.241, 7.049], [1.762, 5.681, 7.034], [1.762, 15.748, 7.034], [3.565, 0.648, 7.034], [3.565, 10.714, 7.034], [2.663, 10.066, 8.603], [2.663, -0.0, 8.603], [2.663, 5.033, 8.603], [2.663, 15.1, 8.603], [4.438, 7.549, 8.603], [4.438, 17.616, 8.603], [0.888, 2.516, 8.603], [0.888, 12.583, 8.603], [2.663, 8.18, 8.603], [2.663, 18.246, 8.603], [2.663, 3.146, 8.603], [2.663, 13.213, 8.603], [4.438, 5.656, 8.603], [4.438, 15.723, 8.603], [0.888, 0.623, 8.603], [0.888, 10.69, 8.603], [-0.006, 10.067, 10.132], [-0.002, 0.004, 10.138], [0.004, 5.035, 10.134], [0.004, 15.1, 10.138], [1.777, 7.544, 10.135], [1.774, 17.612, 10.128], [0.002, 8.181, 10.146], [0.001, 18.247, 10.14], [-0.002, 3.147, 10.15], [-0.003, 13.211, 10.141], [1.779, 5.655, 10.132], [1.78, 15.722, 10.143], [3.549, 2.514, 10.138], [3.549, 12.581, 10.134], [3.547, 0.624, 10.137], [3.544, 10.69, 10.135], [2.65, 10.064, 11.691], [2.655, 0.0, 11.692], [2.672, 5.03, 11.689], [2.679, 15.101, 11.706], [4.437, 7.55, 11.705], [4.438, 17.612, 11.701], [0.884, 2.52, 11.724], [0.882, 12.578, 11.703], [2.68, 8.191, 11.68], [2.682, 18.257, 11.669], [2.643, 3.152, 11.687], [2.637, 13.226, 11.677], [4.425, 5.676, 11.679], [4.439, 15.731, 11.693], [0.895, 0.642, 11.689], [0.891, 10.692, 11.692], [5.224, 10.002, 13.106], [5.255, 20.081, 13.13], [0.082, 5.0, 13.109], [0.083, 15.047, 13.143], [0.022, 8.176, 13.218], [0.024, 18.273, 13.161], [5.27, 3.185, 13.182], [5.303, 13.228, 13.18], [1.729, 7.508, 13.133], [1.689, 17.58, 13.078], [3.604, 2.464, 13.132], [3.617, 12.547, 13.11], [1.76, 5.69, 13.141], [1.77, 15.763, 13.181], [3.555, 0.634, 13.187], [3.566, 10.735, 13.14], [5.21, 3.871, 15.438], [2.533, 2.469, 15.43], [5.03, 6.796, 15.163], [2.59, 5.289, 15.215], [5.415, 9.629, 15.55], [2.624, 8.225, 15.414], [5.461, 12.508, 15.328], [2.64, 11.042, 15.222], [5.131, 15.423, 15.558], [2.653, 13.954, 15.218], [5.106, 18.24, 15.397], [2.591, 16.787, 15.312], [5.338, 21.159, 15.439], [2.511, 19.728, 15.046], [1.637, 3.918, 17.7], [4.304, 2.46, 17.728], [1.577, 6.761, 17.628], [4.251, 5.363, 17.602], [1.745, 9.671, 17.74], [4.314, 8.199, 17.722], [1.693, 12.512, 17.638], [4.332, 11.103, 17.671], [1.666, 15.381, 17.692], [4.288, 13.919, 17.712], [1.633, 18.29, 17.583], [4.25, 16.871, 17.745], [1.653, 21.131, 17.707], [4.242, 19.722, 17.662], [3.344, 3.902, 20.009], [0.681, 2.464, 20.009], [3.344, 6.778, 20.009], [0.681, 5.34, 20.009], [3.344, 9.655, 20.009], [0.681, 8.217, 20.009], [3.344, 12.531, 20.009], [0.681, 11.093, 20.009], [3.344, 15.407, 20.009], [0.681, 13.969, 20.009], [3.344, 18.283, 20.009], [0.681, 16.845, 20.009], [3.344, 21.159, 20.009], [0.681, 19.721, 20.009], [5.119, 3.902, 22.362], [2.457, 2.464, 22.362], [5.119, 6.778, 22.362], [2.457, 5.34, 22.362], [5.119, 9.655, 22.362], [2.457, 8.217, 22.362], [5.119, 12.531, 22.362], [2.457, 11.093, 22.362], [5.119, 15.407, 22.362], [2.457, 13.969, 22.362], [5.119, 18.283, 22.362], [2.457, 16.845, 22.362], [5.119, 21.159, 22.362], [2.457, 19.721, 22.362]]}, "structure_relaxed_by_DFT": {"cell_angstrom": [[5.326, 0.0, 0.0], [0.0, 20.133, 0.0], [0.0, 0.0, 27.862]], "elements": ["Si", "Si", "Si", "Si", "Si", "Si", "Si", "Si", "C", "C", "C", "C", "C", "C", "C", "C", "Si", "Si", "Si", "Si", "Si", "Si", "Si", "Si", "C", "C", "C", "C", "C", "C", "C", "C", "Si", "Si", "Si", "Si", "Si", "Si", "Si", "Si", "C", "C", "C", "C", "C", "C", "C", "C", "Si", "Si", "Si", "Si", "Si", "Si", "C", "C", "C", "C", "C", "C", "Si", "Si", "C", "C", "Si", "Si", "Si", "Si", "Si", "Si", "Si", "Si", "C", "C", "C", "C", "C", "C", "C", "C", "Si", "Si", "Si", "Si", "C", "C", "C", "C", "Si", "Si", "Si", "Si", "C", "C", "C", "C", "Ag", "Ag", "Ag", "Ag", "Ag", "Ag", "Ag", "Ag", "Ag", "Ag", "Ag", "Ag", "Ag", "Ag", "Ag", "Ag", "Ag", "Ag", "Ag", "Ag", "Ag", "Ag", "Ag", "Ag", "Ag", "Ag", "Ag", "Ag", "Ag", "Ag", "Ag", "Ag", "Ag", "Ag", "Ag", "Ag", "Ag", "Ag", "Ag", "Ag", "Ag", "Ag", "Ag", "Ag", "Ag", "Ag", "Ag", "Ag", "Ag", "Ag", "Ag", "Ag", "Ag", "Ag", "Ag", "Ag"], "positions_angstrom": [[2.496, 9.962, 5.727], [2.496, 20.029, 5.727], [2.832, 4.929, 5.728], [2.832, 14.996, 5.728], [4.251, 7.463, 5.771], [4.251, 17.53, 5.771], [1.077, 2.43, 5.772], [1.077, 12.497, 5.772], [2.67, 8.221, 5.5], [2.67, 18.287, 5.5], [2.658, 3.188, 5.5], [2.658, 13.254, 5.5], [4.407, 5.729, 5.589], [4.407, 15.796, 5.589], [0.92, 0.696, 5.589], [0.92, 10.763, 5.589], [5.321, 10.085, 7.027], [5.321, 0.018, 7.027], [0.006, 5.052, 7.027], [0.006, 15.118, 7.027], [1.783, 7.565, 6.996], [1.783, 17.632, 6.996], [3.544, 2.532, 6.996], [3.544, 12.598, 6.996], [0.022, 8.208, 7.049], [0.022, 18.274, 7.049], [5.305, 3.175, 7.049], [5.305, 13.241, 7.049], [1.762, 5.681, 7.034], [1.762, 15.748, 7.034], [3.565, 0.648, 7.034], [3.565, 10.714, 7.034], [2.663, 10.066, 8.603], [2.663, -0.0, 8.603], [2.663, 5.033, 8.603], [2.663, 15.1, 8.603], [4.438, 7.549, 8.603], [4.438, 17.616, 8.603], [0.888, 2.516, 8.603], [0.888, 12.583, 8.603], [2.663, 8.18, 8.603], [2.663, 18.246, 8.603], [2.663, 3.146, 8.603], [2.663, 13.213, 8.603], [4.438, 5.656, 8.603], [4.438, 15.723, 8.603], [0.888, 0.623, 8.603], [0.888, 10.69, 8.603], [-0.006, 10.067, 10.134], [-0.002, 0.003, 10.139], [0.002, 5.034, 10.136], [0.002, 15.099, 10.137], [1.773, 7.548, 10.13], [1.772, 17.616, 10.126], [0.002, 8.184, 10.139], [0.001, 18.249, 10.134], [-0.002, 3.15, 10.142], [-0.005, 13.213, 10.135], [1.774, 5.66, 10.12], [1.776, 15.727, 10.131], [3.552, 2.516, 10.131], [3.547, 12.583, 10.131], [3.55, 0.628, 10.128], [3.547, 10.694, 10.123], [2.646, 10.066, 11.675], [2.649, 0.004, 11.681], [2.679, 5.031, 11.668], [2.674, 15.102, 11.691], [4.431, 7.553, 11.698], [4.43, 17.616, 11.692], [0.891, 2.527, 11.713], [0.884, 12.578, 11.694], [2.678, 8.198, 11.662], [2.679, 18.263, 11.655], [2.647, 3.16, 11.666], [2.634, 13.23, 11.66], [4.427, 5.679, 11.665], [4.431, 15.738, 11.682], [0.894, 0.65, 11.678], [0.89, 10.698, 11.68], [5.238, 10.026, 13.124], [5.264, 20.098, 13.14], [0.063, 5.032, 13.137], [0.08, 15.053, 13.125], [0.017, 8.186, 13.198], [0.026, 18.286, 13.132], [5.282, 3.197, 13.162], [5.294, 13.237, 13.154], [1.716, 7.514, 13.106], [1.697, 17.598, 13.084], [3.615, 2.477, 13.105], [3.602, 12.561, 13.11], [1.758, 5.704, 13.088], [1.762, 15.775, 13.144], [3.556, 0.649, 13.149], [3.568, 10.747, 13.095], [5.182, 3.852, 15.415], [2.499, 2.469, 15.358], [5.044, 6.76, 15.156], [2.571, 5.309, 15.171], [5.406, 9.599, 15.534], [2.662, 8.237, 15.355], [5.454, 12.497, 15.289], [2.607, 11.037, 15.162], [5.215, 15.424, 15.534], [2.668, 13.943, 15.183], [5.12, 18.249, 15.357], [2.684, 16.761, 15.252], [5.346, 21.173, 15.41], [2.514, 19.714, 15.024], [1.638, 3.922, 17.615], [4.283, 2.445, 17.645], [1.575, 6.774, 17.551], [4.25, 5.361, 17.555], [1.76, 9.675, 17.654], [4.312, 8.191, 17.656], [1.703, 12.521, 17.569], [4.332, 11.114, 17.588], [1.697, 15.385, 17.624], [4.297, 13.922, 17.628], [1.664, 18.28, 17.504], [4.283, 16.869, 17.67], [1.664, 21.134, 17.632], [4.256, 19.717, 17.592], [3.349, 3.9, 19.878], [0.686, 2.462, 19.878], [3.349, 6.776, 19.878], [0.686, 5.338, 19.878], [3.349, 9.652, 19.878], [0.686, 8.214, 19.878], [3.349, 12.528, 19.878], [0.686, 11.09, 19.878], [3.349, 15.404, 19.878], [0.686, 13.966, 19.878], [3.349, 18.281, 19.878], [0.686, 16.843, 19.878], [3.349, 21.157, 19.878], [0.686, 19.719, 19.878], [5.124, 3.9, 22.231], [2.461, 2.462, 22.231], [5.124, 6.776, 22.231], [2.461, 5.338, 22.231], [5.124, 9.652, 22.231], [2.461, 8.214, 22.231], [5.124, 12.528, 22.231], [2.461, 11.09, 22.231], [5.124, 15.404, 22.231], [2.461, 13.966, 22.231], [5.124, 18.281, 22.231], [2.461, 16.843, 22.231], [5.124, 21.157, 22.231], [2.461, 19.719, 22.231]]}, "run_times": ["search of a film's placings with PET-MAD (152 atoms): 66 s on 16 vCPUs (Intel Xeon).", "r²SCAN+rVV10 relaxation of a slab, 5 runs (56 to 152 atoms): 64 to 786 s each on 16 vCPUs (AMD EPYC, Intel Xeon).", "r²SCAN+rVV10 levels of a slab (152 atoms): 248 s on 16 vCPUs (Intel Xeon)."]}